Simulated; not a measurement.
{"formula": "Ba3CaIr2O9", "space_group": "C2/c", "property": "infrared spectrum", "method": {"name": "PBEsol+U (U = 2.5 eV on Ir), from the harmonic vibrations at Γ and the Born charges", "program": "dft", "known_error": "In our tests of r²SCAN on 200 measured infrared and Raman lines of 41 crystals, half of the frequencies were within 1.6% and nine in ten within 7%, soft ones worst, but no intensity was compared with a measurement; none of those tests was on a magnet or was in PBEsol+U."}, "notes": ["By symmetry, the optical modes are 40Ag + 44Bg, seen in Raman spectra alone; and 45Au + 48Bu, seen in infrared spectra alone.", "Only a few kinds of bond are examined in naming a mode's motion, so it may also stretch others.", "The magnetic order has less symmetry than the atoms, and the modes are averaged over its domains, so any splitting that it causes is left out.", "The lines are at their harmonic, transverse frequencies. Stability away from Γ wasn't calculated. Intensities are areas, averaged over directions and for a mole of the formula as it's written. A relative one has the largest as 100, and is null where symmetry forbids the line. Brackets give the direction of the field that is absorbed. Only the main shares of the kinetic energy are given.", "HSE06, or a U, can also open a gap in a crystal that is really a metal, and an insulator's response then doesn't apply to it.", "The remaining notes are on the crystal's structure and ground state.", "The crystal's structure is within 0.1 Å of space group P6_3/mmc.", "Without a U, r²SCAN can turn an insulating oxide or halide with moments into a metal.", "The magnetic orders were compared without spin–orbit coupling, which is strong on Ir, and can change which is lowest.", "r²SCAN can give a metal moments that are too large, or that the real one lacks, and can choose the wrong order."], "caution": "Some of these results are doubtful; see the notes after them.", "structure": {"cell": {"a": 5.895, "b": 10.217, "c": 14.572, "beta": 90.3}, "sites": [["Ba", "4e", 0, -0.0001, 0.25], ["Ba", "8f", 0.001, 0.3333, 0.5863], ["Ca", "4a", 0, 0, 0], ["Ir", "8f", 0.0022, 0.3332, 0.1638], ["O", "4e", 0, 0.4886, 0.25], ["O", "8f", 0.0041, 0.1795, 0.0882], ["O", "8f", 0.2268, 0.4103, 0.4131], ["O", "8f", 0.2334, 0.2554, 0.2515], ["O", "8f", 0.2354, 0.4104, 0.09]], "relaxed_in": "r²SCAN", "starting_structure": "a calculated one from the Materials Project"}, "values": {"infrared_active_lines": 93, "strongest_line_cm-1": null}, "ground_state": {"method": "r²SCAN", "program": "dft", "energy_above_hull_meV_per_atom": 8, "magnetic_order": "antiferromagnetic"}, "notes_on_the_results": {"notes": ["In r²SCAN the gap is under 0.3 eV, so the crystal was relaxed again in PBEsol+U, with a U of 2.5 eV on Ir. These results are for that crystal, and the structure that is given is the one from which it began. The new cell is 2.0% smaller, with the space group P2/c, and its gap on the k-mesh is 0.20 eV. Any axes, sites and symmetries in these results are that group's. In PBEsol+U the least direct gap is only 0.22 eV, under our limit of 0.3 eV, below which the response to a field may not be converged. So the spectrum's numbers are only as calculated, and none but the number of lines counts as a value.", "The Born charges, as means over directions and each element's atoms, are 2.85 for Ba, 4.23 for Ca, 3.70 for Ir and −2.24 for O. A line's dipole needn't follow from the mean Born charges, since their principal values run from 0.74 to 3.68 for Ba, from 3.51 to 5.55 for Ca, from 2.83 to 4.69 for Ir and from −5.05 to −0.18 for O.", "In PBEsol+U the crystal relaxed again into space group C2/c. So the given structure's own values may differ.", "The crystal has no gap in r²SCAN, and a separate run found one of 1.00 eV in HSE06. That gap is without spin–orbit coupling, which could narrow or close it.", "The remaining notes are on the crystal's structure and ground state.", "Another structure of this formula, one from the Materials Project in space group P-3m1, lies 5 meV per atom below the crystal.", "In its magnetic order, a distortion strains the crystal by up to 0.5% and shifts atoms by up to 0.06 Å, which is averaged out in the structure that is given.", "By the formula's charges, its Ir has four 5d electrons, and in an octahedron spin–orbit coupling usually leaves such an ion with no moment (J = 0). So the real crystal may well have no moments on Ir, and no order of them. In our tests K₂OsBr₆ and Ba₂YIrO₆ kept their moments even with the coupling, though both are really non-magnetic (Warzanowski et al., doi:10.1103/PhysRevB.108.125120, 2023; and Hammerath et al., arXiv:1707.06027, 2017)."]}, "run_times": {"this_property": ["PBEsol+U single point, 11 runs (60 atoms, spin-polarised): from 21 s (12 k-points) to 2.2 min (48 k-points) on 16 vCPUs (AMD EPYC), summing to 7.5 min.", "PBEsol+U search for the lowest filling of the orbitals, 2 runs (60 atoms, 4 k-points, spin-polarised, light settings): 3.0 to 5.8 min each on 16 vCPUs (AMD EPYC).", "PBEsol+U relaxation, 3 runs (60 atoms, spin-polarised): from 72 s (24 k-points, 2 steps) to 3.2 min (24 k-points, 9 steps) on 16 vCPUs (AMD EPYC), summing to 6.7 min.", "PBEsol+U single point with band energies, 2 runs (60 atoms, 48 k-points, spin-polarised): 5.7 min (bands at 125 k-points) and 6.6 min (bands at 123 k-points) on 16 vCPUs.", "PBEsol+U DFPT Γ-point phonons, permittivity and Born charges with their ground state (60 atoms, 48 k-points, further k-points of its own for the field's response, spin-polarised): 6.0 h on 16 vCPUs (Intel Xeon).", "Together these used 105 vCPU-hours."]}}